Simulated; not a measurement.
{"formula": "Ga8O5(BO4)(BO3)3", "space_group": "Cm", "property": "piezoelectric response", "method": {"name": "r²SCAN, from the Berry phases and stresses of strained cells, the Born charges and the vibrations at Γ, at 0 K", "program": "dft", "known_error": "In our tests of r²SCAN on three crystals like wurtzite, d₃₃ was 2 to 20% from the measured one, and a soft crystal's coefficients, or those whose electrons' and atoms' parts largely cancel, can be much further off."}, "notes": ["The coefficients are the independent ones of one domain, in Voigt's notation, with x along a and y in the plane of a and b. e is for a held strain, and d for a free crystal. Both change sign in the inverted crystal.", "The remaining notes are on the crystal's structure and ground state.", "The gap in r²SCAN is typically 20 to 30% too narrow, by our tests."], "caution": "The crystal's structure or ground state is in some doubt; see the notes after the results.", "values": {"largest_longitudinal_e_C_per_m2": 0.44, "largest_longitudinal_d_pC_per_N": 2.7, "largest_shear_d_pC_per_N": 3.1, "size_of_hydrostatic_d_pC_per_N": 1.2, "largest_longitudinal_g_mV_m_per_N": 36.7, "largest_thickness_coupling_k2_percent": 1.2, "largest_shear_thickness_coupling_k2_percent": 1.0, "largest_clamped_film_e31f_C_per_m2": 0.28, "largest_harvesting_figure_GPa": 1.1, "e_C_per_m2": {"e11": 0.15, "e12": -0.07, "e13": 0.21, "e15": -0.14, "e24": 0.08, "e26": 0.0, "e31": 0.0, "e32": -0.02, "e33": -0.11, "e35": 0.24}, "d_pC_per_N": {"d11": 0.4, "d12": -0.7, "d13": 1.4, "d15": -1.8, "d24": 1.0, "d26": -0.1, "d31": 0.4, "d32": 0.0, "d33": -0.9, "d35": 3.1}, "elastic_constants_GPa": {"C11": 207, "C12": 112, "C13": 102, "C22": 347, "C23": 104, "C33": 175, "C44": 75.8, "C55": 75.9, "C66": 77.0, "C15": 0.3, "C25": 4.0, "C35": -0.2, "C46": 4.7}}, "structure": {"cell": {"a": 15.157, "b": 5.738, "c": 10.84, "beta": 134.01}, "sites": [["Ga", "2a", 0, 0, 0], ["Ga", "2a", 0.014, 0, 0.5555], ["Ga", "2a", 0.1478, 0, 0.4558], ["Ga", "2a", 0.8184, 0, 0.1646], ["Ga", "4b", 0.2423, 0.2491, 0.3237], ["Ga", "4b", 0.2455, 0.2474, 0.8314], ["B", "2a", 0.2048, 0, 0.0426], ["B", "2a", 0.4914, 0, 0.0368], ["B", "2a", 0.4916, 0, 0.5978], ["B", "2a", 0.7285, 0, 0.5608], ["O", "2a", 0.0735, 0, 0.9248], ["O", "2a", 0.127, 0, 0.245], ["O", "2a", 0.1935, 0, 0.6727], ["O", "2a", 0.2475, 0, 0.9548], ["O", "2a", 0.3659, 0, 0.478], ["O", "2a", 0.6141, 0, 0.1747], ["O", "2a", 0.7501, 0, 0.7058], ["O", "2a", 0.7858, 0, 0.9693], ["O", "2a", 0.8491, 0, 0.4249], ["O", "2a", 0.9879, 0, 0.3558], ["O", "4b", 0.0581, 0.2953, 0.66], ["O", "4b", 0.2178, 0.2927, 0.4862], ["O", "4b", 0.2584, 0.2127, 0.162], ["O", "4b", 0.4263, 0.2079, 0.9642]], "relaxed_in": "r²SCAN", "starting_structure": "a calculated one from the Materials Project"}, "ground_state": {"method": "r²SCAN", "program": "dft", "energy_above_hull_meV_per_atom": 31, "magnetic_order": "none"}, "notes_on_the_results": {"notes": ["The longitudinal e is largest in size along (x, y, z) = (−0.65, 0.00, 0.76), at −0.44 C/m². Of that, +0.04 comes from the electrons with the atoms held, and −0.48 from the atoms' shifts.", "A plate's most nearly longitudinal thickness vibration has a coupling k² of up to 1.2%, with the plate's normal along (x, y, z) = (−0.62, 0.00, 0.78). Along it, the static permittivity with the cell held is 8.1, and the stiffness against stretching is 217 GPa. A shear thickness vibration's k² is up to 1.0%, with the normal along (x, y, z) = (0.03, 0.00, 1.00). Its motion is along (x, y, z) = (1.00, 0.00, −0.06), with an e of 0.24 C/m² in size and a stiffness at zero field of 75.7 GPa. The static permittivity along that normal is 8.5.", "In a film that its substrate holds in the plane, the transverse coefficient e₃₁,f, which is the charge on its faces for a stretch in the plane, is up to 0.28 C/m² in size, with the film's normal along (x, y, z) = (−0.56, 0.00, 0.83). With that normal, e₃₁,f is +0.28 C/m² for a stretch along (x, y, z) = (0.83, 0.00, 0.56), against +0.23 for one across that. Of the +0.28, 0.00 comes from the electrons with the atoms held, and +0.28 from the atoms' shifts, to which the vibration at 290 cm⁻¹ (59% O and 38% Ga, by kinetic energy) gives +0.16. The harvesting figure e₃₁,f²/ε is up to 1.1 GPa, with the normal along (x, y, z) = (−0.56, 0.00, 0.83), where the film's relative permittivity is 8.2.", "In size, the largest longitudinal d is 2.7 pC/N, along (x, y, z) = (−0.58, 0.00, 0.81). The largest voltage coefficient g of a plate with electrodes on its faces, which is d over the free crystal's permittivity, both along its normal, is 36.7 mV m/N, along (x, y, z) = (−0.60, 0.00, 0.80). The largest shear coefficient of any cut is 3.1 pC/N in size, with the field along (x, y, z) = (0.05, 0.00, 1.00), and the shear in a plane that contains the field. The hydrostatic coefficient, which is the polarisation that an equal pressure on all sides gives, is 1.2 pC/N in size.", "The remaining notes are on the crystal's structure and ground state.", "Learned potentials relaxed some other structures of this formula and put them higher, and DFT didn't calculate them, so one may still be lower."]}, "run_times": {"this_property": ["r²SCAN DFPT Γ-point phonons, permittivity and Born charges with their ground state (30 atoms, 36 k-points, further k-points of its own for the field's response): 1.7 min on 16 vCPUs (AMD EPYC).", "r²SCAN single point with Berry-phase polarisation, 2 runs (30 atoms, 5×5×5 k-mesh): 58 s to 2.0 min each on 4 vCPUs (Intel Xeon Platinum 8488C).", "r²SCAN single point with Berry-phase polarisation, 7 runs (30 atoms, 5×5×5 k-mesh): 14 to 28 s each on 16 vCPUs (AMD EPYC), summing to 2.4 min.", "Together these used 77 vCPU-minutes."]}}